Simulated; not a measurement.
{"formula": "Pr5GeSi2", "space_group": "I4/mcm", "property": "surface energy and work function", "of": {"face": "(0 0 1)", "terminations": ["Ge, with 2 Pr at 1.48 Å beneath it as cut", "2 Pr, with PrSi2 at 2.05 Å beneath it as cut"]}, "method": {"name": "r²SCAN on a slab", "program": "our DFT code", "known_error": "In our r²SCAN tests on four faces of Fe and Ni, work functions were 0.25 to 1.0 eV too low, and Fe's mean surface energy matched measurement; other magnets' are untested."}, "notes": ["The slab was started in the crystal's magnetic order, and no other was tried at the face.", "The surface stress is rough: in our test on one face of a metal, it went from 0.8 to 1.9 N/m with the mesh and the thickness.", "The moments are sizes, for each element's outermost atoms, however deep those lie. Each is within a sphere whose radius is about 0.4 of its atom's shortest bond, so a change in that bond at the face changes the value by that alone.", "The cut breaks 16.0 Pr–Ge (3.27 to 3.52 Å) and 6.4 Pr–Pr (3.37 Å) bonds per nm², for the two new faces together.", "The slab's two sides differ, so its energy and stress are their means, and any pair of numbers is in the order of the terminations.", "The slab is bare and stoichiometric. A learned potential (PET-OMat) chose its cut and starting positions, from which r²SCAN relaxed it, with its middle held. A reconstruction may have been missed, and no other thickness was tried.", "The remaining notes are on the crystal's structure and ground state.", "Pr is calculated as trivalent, with its 4f electrons held in the core, so their moment and levels are left out. Its PAW file is pslibrary's, regenerated with an added f projector that was set by agreement with VASP.", "r²SCAN can give a metal moments that are too large, or that the real one lacks, and can choose the wrong order."], "values": {"mean_surface_energy_J_per_m2": 0.87, "work_function_eV": [4.15, 3.02], "mean_tensile_surface_stress_averaged_over_directions_N_per_m": 0.2, "outer_atoms_move_out_from_slab_middle_A": [{"Ge": -0.56}, {"Pr": -0.03}], "moment_within_spheres_of_topmost_atoms_μB": [{"Pr": 0.01}, {"Pr": 0.17}], "their_moment_within_spheres_in_the_crystal_μB": [{"Pr": 0.06}, {"Pr": 0.06}]}, "structure": {"cell": {"a": 7.911, "c": 14.094}, "sites": [["Pr", "4c", 0, 0, 0], ["Pr", "16l", 0.1772, 0.6772, 0.1453], ["Ge", "4a", 0, 0, 0.25], ["Si", "8h", 0.3867, 0.8867, 0]], "relaxed_in": "r²SCAN", "starting_structure": "a calculated one from the Materials Project", "slab": {"atoms": 32, "thickness_A": 14.1, "surface_cell": {"a": 7.91, "b": 7.91, "gamma": 90.0}}}, "ground_state": {"method": "r²SCAN", "program": "our DFT code", "energy_above_hull_meV_per_atom": 1, "magnetic_order_without_4f_moments": "ferromagnetic"}, "notes_on_the_results": {"notes": ["Another cut of this face gives 0.87 J/m²."]}, "run_times": {"this_property": ["The learned potential PET-OMat, first guess at the structure, which DFT may not use (16 atoms): 9 s on 4 vCPUs (AMD EPYC).", "The learned potential PET-OMat, screening and relaxations of candidate slabs, 3 runs (at most 96 atoms): from 60 s (1 face) to 5.3 min (14 faces) on 16 vCPUs, summing to 7.5 min.", "Our DFT code, r²SCAN relaxation in a fixed cell, 10 runs (spin-polarised, cell with vacuum): from 2.7 min (32 atoms, 25 k-points, 5 steps) to 17 min (64 atoms, 15 k-points, 5 steps) on 16 vCPUs (Intel Xeon), summing to 75 min.", "Our DFT code, r²SCAN single point, 12 runs (spin-polarised): from 1.9 min (16 atoms, 490 k-points) to 17 min (32 atoms, 280 k-points) on 16 vCPUs (Intel Xeon), summing to 88 min.", "Together these used 46 vCPU-hours.", "These runs were for 7 cuts of its faces together."]}}